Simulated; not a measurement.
{"formula": "Hf2ZrIr2CuAl3", "space_group": "Amm2", "property": "orbital make-up of the electronic states", "method": {"name": "r²SCAN, with Löwdin's projections of the states", "program": "our DFT code", "known_error": "In our tests on 61 crystals, our DFT code and VASP agreed within 0.05 eV on a centre and 1 point on a share nine times in ten, but another choice of orbitals often changes a share by 10 to 60% of itself, and typically moves a centre by 0.1 eV, or by 0.3 for an early metal's d and 0.7 for a metal's p."}, "notes": ["Our DFT code projects the states on free atoms' orbitals, made orthogonal by Löwdin's method, and our own script averages over energy, so counts and shares are approximate.", "A shell's centre is the mean energy of the middle 80% of its filled states, over all its element's atoms, and its marks are the means around their 10% and 90% points. Its count includes its share of the bonds, so a formally empty shell has one too.", "Energies are from the Fermi level, and states are counted down to −12 eV, or −17 for Hf 5d, Zr 4d and Al 3p. A shell may have gaps between its marks, so its centre is a mean and needn't be a level. Weight in a distant band can pull a mark far out, and the centre too.", "Densities of states are of both spins, and are converged to about 5%, except beside narrow peaks and in dips. Those at the Fermi level are averaged over about 0.1 eV, so beside a steep edge they take in its tail.", "The rest of the states lies in shells that aren't named, such as most elements' outer s, or in no orbital, as between the atoms. Most metals' empty p shells aren't projected on, so their neighbours' counts and shares take in part of that weight.", "These states are calculated without spin–orbit coupling, which would split Hf 5d and Ir 5d."], "structure": {"cell": {"a": 3.397, "b": 12.447, "c": 7.163}, "sites": [["Hf", "4d", 0, 0.2009, 0], ["Zr", "2a", 0, 0, 0.3969], ["Ir", "4e", 0.5, 0.168, 0.2985], ["Cu", "2a", 0, 0, 0.8], ["Al", "2b", 0.5, 0, 0.0545], ["Al", "4e", 0.5, 0.128, 0.6722]], "relaxed_in": "r²SCAN", "starting_structure": "a calculated one from the Open Quantum Materials Database"}, "values": {"filled_shells": {"Hf 5d": {"electrons_per_atom": 3.0, "centre_eV": -3.04, "lower_mark_eV": -5.8, "upper_mark_eV": -0.7}, "Zr 4d": {"electrons_per_atom": 3.0, "centre_eV": -2.85, "lower_mark_eV": -5.6, "upper_mark_eV": -0.6}, "Ir 5d": {"electrons_per_atom": 8.0, "centre_eV": -3.35, "lower_mark_eV": -4.8, "upper_mark_eV": -1.5}, "Cu 3d": {"electrons_per_atom": 9.7, "centre_eV": -4.22, "lower_mark_eV": -5.0, "upper_mark_eV": -3.4}, "Al 3p": {"electrons_per_atom": 2.4, "centre_eV": -3.4, "lower_mark_eV": -6.9, "upper_mark_eV": -0.8}}, "states_at_the_fermi_level_per_eV_per_atom": 0.26, "mean_states_per_eV_per_atom_in_ranges_from_the_fermi_level": {"−1.5 to 0 eV": 0.52, "−0.3 to 0 eV": 0.4, "0 to 0.3 eV": 0.23, "0 to 1.5 eV": 0.49}, "shares_at_the_fermi_level_percent": {"Ir 5d": 29, "Hf 5d": 24, "Al 3p": 15, "Zr 4d": 14, "Cu 3d": 2, "the rest": 15}, "states_at_the_fermi_level_per_eV_per_atom_of_its_element": {"Hf 5d": 0.28, "Zr 4d": 0.34, "Ir 5d": 0.34, "Cu 3d": 0.041, "Al 3p": 0.12}}, "ground_state": {"method": "r²SCAN", "program": "our DFT code", "energy_above_hull_meV_per_atom": 25, "magnetic_order": "none"}, "notes_on_the_results": {"notes": ["Within 1.5 eV of the Fermi level the density of states, per eV and atom and averaged over about 0.1 eV, is highest (0.84) at the upper end of that range. Within 1.5 eV of the Fermi level it is lowest (0.22) at +0.10 eV."]}, "run_times": {"this_property": ["Our DFT code, r²SCAN single point with density of states (9 atoms, 396 k-points, 2,299-point k-mesh for the density of states): 47 s on 16 vCPUs (AMD EPYC)."]}}